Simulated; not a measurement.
{"formula": "CuOsCl6", "space_group": "C2/m", "property": "phonon spectrum", "method": {"name": "harmonic phonons by finite displacements in r²SCAN+rVV10", "program": "The DFT code for the forces and phonopy 4.13 for the interpolation, with our own scripts for the force constants and sums", "known_error": "In our tests of r²SCAN on magnetic insulators, mostly with a U, the highest optical frequency at Γ, without any longitudinal shift, was typically 1% from the measured one and at worst 35% (17 crystals), and the entropy, which lacks the spins' part, up to 22% too low (4)."}, "notes": ["The force constants are from frozen waves at 8 distinct wavevectors, on a superlattice that is at least 11 Å across. The softest waves were calculated again with more k-points.", "Its magnetic state has less symmetry than its space group, as has any distortion that comes with it, which can split modes, and where it makes two kinds of one named point, the softer is listed.", "The band gap in r²SCAN+rVV10 is too small for Born charges, so the LO–TO splitting is left out near Γ, and the top of each band of modes may be too low. So may the highest frequency, and any gap between the bands may be too wide or not be real.", "The sums over the modes are given whether or not the crystal survives to each temperature, and leave out anharmonicity, thermal expansion and the spins' part.", "An instability between the calculated wavevectors could be missed, as could a weak one to a uniform strain.", "The Debye temperature is that of a Debye spectrum with the same mean frequency, and can lie far from the usual one, which rests on the sound waves.", "A negative frequency is an imaginary one.", "Wavevectors q are in the reciprocal axes of the conventional cell. After ≡ comes the shortest equivalent one.", "The values leave out spin–orbit coupling.", "The remaining notes are on the crystal's structure and ground state.", "r²SCAN binds monovalent Cu in halides too weakly against divalent Cu and the metal, by 0.3 to 0.5 eV for each Cu atom in our tests against measurement. So it makes the real CuCl, CuBr and CuI unstable, and halides with less Cu too stable.", "Without a U, the gap in r²SCAN+rVV10 of a compound with moments on an open d shell can be several times too narrow.", "The magnetic orders were compared without spin–orbit coupling, which is strong on Os, and can change which is lowest.", "r²SCAN+rVV10 can choose the wrong magnetic order, or give one to a crystal that really has none."], "caution": "Some of these results are doubtful; see the notes after them.", "values": {"has_imaginary_modes": false, "highest_frequency_cm-1": 365, "optical_frequencies_at_gamma_cm-1": [69, 80, 82, 112, 125, 139, 142, 165, 172, 183, 187, 191, 247, 264, 269, 278, 289, 309, 316, 332, 364], "frequencies_at_zone_boundary_cm-1": {"q = (1, 0, 0) ≡ (0, 1, 0)": [25, 33, 53, 59, 80, 82, 103, 126, 139, 146, 159, 178, 179, 187, 191, 245, 267, 283, 289, 290, 305, 316, 332, 364], "q = (1/2, 1/2, 0)": [41, 43, 46, 60, 60, 81, 105, 137, 142, 157, 168, 168, 174, 180, 193, 249, 268, 276, 280, 290, 308, 317, 350, 360], "q = (0, 0, 1/2)": [45, 46, 53, 55, 78, 100, 103, 132, 137, 143, 161, 167, 167, 180, 210, 259, 269, 273, 294, 303, 311, 315, 347, 361], "q = (1/2, 1/2, 1/2)": [49, 55, 57, 60, 71, 102, 102, 130, 136, 138, 159, 167, 168, 182, 210, 259, 271, 276, 294, 303, 307, 312, 343, 361], "q = (1, 0, 1/2) ≡ (0, 1, 1/2)": [51, 53, 59, 63, 74, 101, 102, 127, 135, 136, 161, 165, 169, 183, 209, 262, 272, 280, 294, 302, 303, 310, 341, 361]}, "dispersion_cm-1": {"(ζ, 0, 0)": {"ζ = 0": [0, 0, 0, 69, 80, 82, 112, 125, 139, 142, 165, 172, 183, 187, 191, 247, 264, 269, 278, 289, 309, 316, 332, 364], "ζ = 1/4*": [24, 27, 44, 60, 70, 82, 109, 138, 139, 142, 167, 172, 179, 182, 193, 249, 268, 269, 279, 290, 308, 317, 339, 364], "ζ = 1/2*": [41, 43, 46, 59, 60, 81, 106, 138, 141, 157, 168, 169, 174, 181, 193, 249, 267, 276, 280, 291, 307, 317, 350, 361], "ζ = 3/4*": [32, 50, 50, 52, 72, 82, 104, 138, 139, 143, 164, 176, 180, 180, 193, 247, 267, 282, 285, 290, 306, 317, 339, 363], "ζ = 1": [25, 33, 53, 59, 80, 82, 103, 126, 139, 146, 159, 178, 179, 187, 191, 245, 267, 283, 289, 290, 305, 316, 332, 364]}, "(0, ζ, 0)": {"ζ = 0": [0, 0, 0, 69, 80, 82, 112, 125, 139, 142, 165, 172, 183, 187, 191, 247, 264, 269, 278, 289, 309, 316, 332, 364], "ζ = 1/4*": [9, 11, 21, 68, 80, 82, 111, 125, 139, 142, 164, 174, 182, 187, 191, 247, 268, 269, 279, 289, 309, 316, 332, 364], "ζ = 1/2*": [17, 22, 38, 65, 80, 82, 108, 126, 139, 143, 162, 176, 180, 187, 191, 246, 268, 276, 281, 289, 308, 317, 332, 364], "ζ = 3/4*": [23, 30, 49, 62, 80, 82, 104, 126, 139, 145, 160, 177, 180, 187, 191, 245, 267, 283, 285, 289, 306, 316, 332, 364], "ζ = 1": [25, 33, 53, 59, 80, 82, 103, 126, 139, 146, 159, 178, 179, 187, 191, 245, 267, 283, 289, 290, 305, 316, 332, 364]}, "(0, 0, ζ)": {"ζ = 0": [0, 0, 0, 69, 80, 82, 112, 125, 139, 142, 165, 172, 183, 187, 191, 247, 264, 269, 278, 289, 309, 316, 332, 364], "ζ = 1/8*": [-5, 12, 34, 67, 73, 90, 107, 128, 139, 140, 165, 171, 186, 187, 189, 251, 263, 269, 281, 292, 309, 316, 334, 365], "ζ = 1/4*": [12, 25, 63, 65, 68, 95, 98, 134, 135, 141, 166, 169, 176, 184, 200, 260, 260, 271, 287, 298, 309, 316, 338, 364], "ζ = 3/8*": [32, 38, 58, 61, 83, 91, 101, 133, 138, 142, 164, 167, 168, 181, 207, 259, 267, 273, 292, 302, 310, 316, 344, 363], "ζ = 1/2": [45, 46, 53, 55, 78, 100, 103, 132, 137, 143, 161, 167, 167, 180, 210, 259, 269, 273, 294, 303, 311, 315, 347, 361]}}, "density_of_states": {"bin_width_cm-1": 20, "percent_of_modes": [0, 3, 10, 7, 6, 3, 10, 3, 12, 7, 2, 0, 4, 8, 7, 10, 2, 3, 4]}, "mean_frequency_cm-1": 186, "mean_frequency_by_element_cm-1": {"Cu": 155, "Os": 138, "Cl": 199}, "debye_temperature_of_the_mean_frequency_K": 357, "widest_gap_cm-1": 35, "branch_groups": [{"branches": 7, "range_cm-1": [0, 112], "kinetic_energy_percent": {"Cl": 56, "Cu": 22, "Os": 22}}, {"branches": 8, "range_cm-1": [125, 210], "kinetic_energy_percent": {"Cl": 83, "Os": 11}}, {"branches": 7, "range_cm-1": [245, 319], "kinetic_energy_percent": {"Cl": 81, "Cu": 13}}, {"branches": 1, "range_cm-1": [332, 350], "kinetic_energy_percent": {"Cl": 78, "Os": 22}}, {"branches": 1, "range_cm-1": [360, 365], "kinetic_energy_percent": {"Cl": 99}}], "zero_point_energy_meV_per_atom": 34.7, "vibrational_free_energy_meV_per_atom": {"50 K": 34, "100 K": 29, "200 K": 10, "298 K": -20, "600 K": -154, "1000 K": -390}, "vibrational_entropy_J_per_K_mol_atoms": {"50 K": 4.8, "100 K": 12.2, "200 K": 24.7, "298 K": 33.5, "600 K": 50.2, "1000 K": 62.8}, "isochoric_heat_capacity_J_per_K_mol_atoms": {"50 K": 7.4, "100 K": 14.5, "200 K": 21.0, "298 K": 23.0, "600 K": 24.4, "1000 K": 24.8}, "isochoric_specific_heat_at_298_K_J_per_g_K": 0.394, "mean_on_site_force_constant_N_per_m": {"Cu": 127, "Os": 324, "Cl": 103}, "rms_displacement_along_one_axis_at_298_K_Å": null, "rms_displacement_along_one_axis_at_0_K_Å": null, "rms_displacement_by_axis_at_298_K_Å": null}, "structure": {"cell": {"a": 6.199, "b": 10.271, "c": 6.85, "beta": 123.39}, "sites": [["Cu", "2a", 0, 0, 0], ["Os", "2c", 0, 0, 0.5], ["Cl", "4i", 0.439, 0, 0.7206], ["Cl", "8j", -0.0025, 0.1525, 0.7574]], "relaxed_in": "r²SCAN+rVV10", "starting_structure": "a calculated one from the Alexandria database"}, "ground_state": {"method": "r²SCAN+rVV10", "program": "dft", "energy_above_hull_meV_per_atom": 12, "magnetic_order": "antiferromagnetic"}, "notes_on_the_results": {"notes": ["With so small a gap the electrons are smeared by 0.15 eV, as a metal's are, which can put some of them across it.", "No mode is imaginary at the wavevectors that were calculated. Between them the interpolation dips to 9i cm⁻¹ in a few modes, which is probably its own error.", "The zone's boundary is listed only where a wave doubles the cell. The softest mode there has 45% of its kinetic energy on Cl, 41% on Os and 13% on Cu, and moves the atoms mostly along c.", "The displacements are unsettled and may be far off, and the sums at 50 to 200 K are less sure than the rest, since they rest on the longest waves, which the interpolation makes too soft.", "The forces are those of its calculated antiferromagnetic order at 0 K.", "The dispersion's lines are in the reciprocal axes of the conventional cell, and run from Γ up to the wave that doubles the primitive cell. A point with * is interpolated, which is least sure for the lowest branches, and can make a real mode imaginary. The moments make some equivalent directions unlike. Each line is only one of those, and its indices don't say which. Here the interpolation may well make the lowest modes too soft. Without the LO–TO splitting, its longitudinal modes may be too low at ζ = 0, and any interpolated point is less sure."]}, "run_times": {"this_property": ["r²SCAN+rVV10 single point, 140 runs (spin-polarised): from 45 s (16 atoms, 256 k-points) to 9.9 min (32 atoms, 360 k-points) on 16 vCPUs, summing to 6.8 h.", "phonopy, phonon spectrum and thermal properties from given force constants (8 atoms): 3 s on 4 vCPUs (AMD EPYC).", "phonopy, phonon density of states from given force constants (8 atoms): 2 s on 4 vCPUs (AMD EPYC).", "phonopy, phonon dispersion from given force constants (8 atoms): 2 s on 4 vCPUs (AMD EPYC).", "Together these used 110 vCPU-hours."]}}